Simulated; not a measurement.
{"formula": "Sr3SnS4", "space_group": "Pmm2", "property": "dielectric response", "method": {"name": "r²SCAN perturbation theory for the field, and r²SCAN+rVV10 finite displacements for the vibrations, at 0 K", "program": "dft", "known_error": "In our tests against measurements, in r²SCAN, electronic permittivities of main-group and closed-shell compounds were typically 4% too high (65 crystals), and static ones from 20 to 40 were 16% off (20, mostly measured at room temperature)."}, "notes": ["In our tests on crystals that have gaps under 1.5 eV and no Pb or Bi, the electronic permittivity was up to 40% off.", "The indices and the reflectance, at normal incidence, hold well below the gap and above the vibrations, and the polarisability is by Clausius and Mossotti's relation. A single permittivity is a mean over directions, and the single index and the reflectance follow from the mean electronic permittivity. The principal indices are listed lowest first, and the birefringence is their spread.", "Tensors have x along a and y in the plane of a and b, and a Born tensor is that of the atom at its site's listed position, with a row for each direction of the field. An element's sites are numbered in the structure's order.", "The listed frequencies are harmonic, at Γ and transverse, with each degenerate set given once. Stability away from Γ wasn't calculated.", "The static permittivity is for a cell that keeps its shape, so it leaves out any part from a piezoelectric strain.", "The values leave out spin–orbit coupling."], "caution": "Some of these results are doubtful; see the notes after them.", "structure": {"cell": {"a": 4.207, "b": 11.939, "c": 4.259}, "sites": [["Sr", "1a", 0, 0, 0], ["Sr", "2h", 0.5, 0.2536, 0.4984], ["Sn", "1b", 0, 0.5, 0.0011], ["S", "1c", 0.5, 0, 0.4997], ["S", "1d", 0.5, 0.5, 0.4058], ["S", "2g", 0, 0.252, 0.0009]], "relaxed_in": "r²SCAN+rVV10", "starting_structure": "a calculated one from the Open Quantum Materials Database"}, "values": {"static_permittivity": 26.6, "electronic_permittivity": 6.67, "ionic_permittivity": 20.0, "refractive_index": 2.58, "principal_refractive_indices": [2.353, 2.634, 2.743], "birefringence": 0.39, "reflectance_below_the_gap": 0.195, "electronic_polarisability_Å3_per_formula_unit": 33.4, "static_permittivity_tensor": [[37.5, 0, 0], [0, 27.2, 0], [0, 0, 15.2]], "electronic_permittivity_tensor": [[7.53, 0, 0], [0, 5.54, 0], [0, 0, 6.94]], "born_charges_e": [{"site": "Sr1", "mean": 2.55, "tensor": [[2.37, 0, 0], [0, 2.89, 0], [0, 0, 2.4]]}, {"site": "Sr2", "mean": 2.33, "tensor": [[2.31, 0, 0], [0, 2.27, -0.03], [0, -0.14, 2.4]]}, {"site": "Sn", "mean": 3.5, "tensor": [[4.46, 0, 0], [0, 3.4, 0], [0, 0, 2.65]]}, {"site": "S1", "mean": -2.5, "tensor": [[-2.34, 0, 0], [0, -2.81, 0], [0, 0, -2.36]]}, {"site": "S2", "mean": -3.22, "tensor": [[-4.82, 0, 0], [0, -1.56, 0], [0, 0, -3.26]]}, {"site": "S3", "mean": -2.5, "tensor": [[-2.14, 0, 0], [0, -3.23, 0.08], [0, -0.13, -2.12]]}], "infrared_active_frequencies_cm-1": [51, 52, 55, 76, 78, 80, 89, 126, 131, 156, 159, 200, 201, 203, 207, 209, 220, 240, 256], "permittivity_that_each_adds": [0.46, 0.65, 0.07, 4.39, 0.12, 0.05, 7.91, 0.19, 0.02, 2.26, 0.83, 1.23, 1.31, 0.02, 0.08, 0.08, 0.23, 0.01, 0.03], "other_optical_frequencies_cm-1": [57, 204], "highest_polar_longitudinal_frequency_cm-1": 286}, "ground_state": {"method": "r²SCAN+rVV10", "program": "dft", "energy_above_hull_meV_per_atom": 28, "magnetic_order": "none"}, "notes_on_the_results": {"notes": ["The least direct gap is only 0.90 eV in r²SCAN+rVV10, whose gaps are usually too narrow, so the electronic permittivity and the figures that grow with it may be too large. In our tests r²SCAN's ε∞ was 7% above measurement in GaAs, but 29% in Cu₂O, whose band edge has d states.", "Of the 20.0 that the ions add to the mean permittivity, 7.91 comes from the vibration at 89 cm⁻¹ (kinetic energy 70% S and 29% Sn), 4.39 from that at 76 cm⁻¹ (67% Sn and 25% S) and 2.26 from that at 156 cm⁻¹ (54% S and 43% Sr). The lowest vibration that adds 0.1 or more is at 51 cm⁻¹ (47% Sn, 27% S and 26% Sr), and adds 0.46. The polar vibrations' mean frequency, weighted by what each adds and taken over inverse squares, is 91 cm⁻¹.", "The lowest optical vibration's kinetic energy is 47% Sn, 27% S and 26% Sr, and the highest one's 90% S.", "The remaining notes are on the crystal's structure and ground state.", "At its size, the gap in r²SCAN+rVV10 is typically 20 to 40% too narrow, by our tests, and can be under half the real one."]}, "run_times": {"this_property": ["r²SCAN+rVV10 finite-difference Γ-point phonons with their ground state (8 atoms, 120 k-points): 53 s on 16 vCPUs (Intel Xeon).", "r²SCAN DFPT permittivity and Born charges with their ground state (8 atoms, 120 k-points, 200-point k-mesh for the density and further k-points of its own for the field's response): 62 s on 16 vCPUs (Intel Xeon).", "Together these used 31 vCPU-minutes."]}}